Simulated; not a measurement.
{"defect": "Ge in place of Si", "place": "5.2 Å into the amorphous SiO₂ from interface 2, the C face, (000-1), of 4H-SiC under SiO₂", "stack": "SiO₂ on the polar faces of 4H-SiC", "series": ["Ge on the Si site of amorphous SiO₂ in a stack of SiO₂ on the polar faces of 4H-SiC, by its depth at interface 2, the C face, (000-1), of 4H-SiC under SiO₂"], "model": "The clean cell has 282 atoms and is 11.1 × 11.1 Å in the plane. It repeats 15 Å of 4H-SiC and 11 Å of amorphous SiO₂, with no vacuum. In the plane the 4H-SiC has r²SCAN's lattice constant (a = 3.078 Å). The film is one small, fully bonded network of about 2.2 g/cm³, which stands in for the glass. Interface 1 has 11 Si–O bonds to the film, with one C adatom on three Si. Interface 2 has eight C–Si and three C–O bonds to the film. The cell is one of 48 networks that were annealed by switching bonds under a model of springs, with eight H atoms on chosen sorts of site. The learned potential PET-MAD relaxed the lowest, and r²SCAN chose among eight for a low energy, a clean gap, a small field in the channel and a usual density. The cell was aged until 47 anneals and pushes with PET-MAD proposed nothing that r²SCAN put 0.01 eV lower. r²SCAN then relaxed its atoms and its period. A real interface has many local structures, and this is only one.", "method": "Plane-wave PAW DFT in our DFT code, with waves that fade out about a cutoff of 510 eV and end at 561, the one k-point (¼, ¼, ¼) and 0.01 eV of Gaussian smearing. The meta-GGA r²SCAN and the screened hybrid HSE06 each relaxed all the atoms, at a fixed lattice. The learned potential PET-MAD, which knows no charge, relaxed 46 starts near this site and proposed 10 forms. Rough neutral single points, and then the relaxed states' orbitals, suggested which charges could be stable with the Fermi level between about -1.6 and 4.7 eV on HSE06's scale below. No charge past ±4 was tried, nor past ±2 in a cell that differs from the clean one only by an O atom or an added H. r²SCAN relaxed the likeliest forms, and some that were built by rule, with the charge 0, −1 or −2. In each charge that it held, it also relaxed any new form among the lowest two that another learned potential found from those forms and 32 or more distortions. That search had two rounds, whose starts and forms are counted together, repeats included. The second had more and other distortions, and handed up to twice as many forms to r²SCAN. In the end, in the model of the images, one Gaussian and its dipole were replaced, unless that gave a lower energy, by three Gaussian charges of either sign, at the defect's centre and 4 Å above and below it, which add up to its own and are fitted to the far atoms' potential. The forms were then ranked again. HSE06 relaxed the lowest of them and further starts, with the charge 0, −1 or −2. Each charge's lowest state was then solved again, in every functional, with a free spin and a search for lower electronic states. A charge counts only if it stays at the defect. Its periodic images are removed by this study's own solution of Komsa and Pasquarello's model, with a Gaussian charge and a fitted dipole between layers of calculated permittivity, lined up at the far atoms. As a check, HSE06 relaxed each state again in a cell of twice the area, without that search. A layer's band edges are calculated apart, in the same functional on a k-mesh, and lined up by the potential at its inner atoms. They are the bulk material's, and lack a thin layer's confinement, though a monolayer's are those of the lone sheet. A crystal's have r²SCAN's shift from spin–orbit coupling, which nothing else has, and a glass's lie in the tails of its bands. No energy has vibrations or temperature.", "known_errors": "Against 10 measured levels of dangling bonds at Si and SiC under SiO₂, HSE06 was 0.58 eV off on average (28% of the gap). That failed our check, as it did no better between like cases than predicting no change. On Si its +1/0 levels were on average 0.31 eV too low (28%), and its 0/−1 levels 0.13 eV too high (12%). On SiC those of a C adatom over a second-layer C, which may not be the measured centre, were 2.01 eV too high (62%). On the hollow site, which was tried afterwards, its +1/0 level was 0.43 eV too low (13%), and its 0/−1 level 0.92 eV too high (28%). Against 46 measured levels of main-group defects in bulk crystals, placed in the middle of such stacks' channels, HSE06 gave a value for 43, and was 0.13 eV off on average (7% of the gap). That missed our marks, but beat predicting no change between like cases. Against 24 measured levels of transition metals placed likewise, HSE06 was 0.18 eV off on average (13% of the gap). That passed our check. Against 9 measured levels in insulators, which are less surely assigned, HSE06 gave a value for 7, and was 0.54 eV off on average (8% of the insulator's calculated gap), mostly too low. That missed our marks, but beat predicting no change between like cases. Against 36 measured valence offsets at insulators, HSE06 was 0.73 eV off on average (36% of their size), mostly too low. That missed our marks, but beat predicting no change between like cases. HSE06's isotropic hyperfine couplings were a median of 22% from 9 measured ones. That missed our marks, but beat predicting no change between like cases. This stack's HSE06 barrier for holes from 4H-SiC into amorphous SiO₂, at its (0001) face, is 0.64 eV (23%) under the median of 4 laboratories' measurements, which span 1.1 eV. This stack's HSE06 barrier for electrons from the valence edge of 4H-SiC into amorphous SiO₂, at its (0001) face, is 0.72 eV (12%) under one laboratory's measurement. A 4×4 k-mesh moved r²SCAN's formation energies of seven defects by up to 0.03 eV (about 1%) in a stack on Si that is 12 Å wide, and a Si vacancy's by 0.18 eV (about 5%) in one of 11 Å. The search for forms had one round unless the method says two, and it can miss a lower one, above all in a glass. After one round, a harder search put some charge over 0.1 eV lower in r²SCAN in 18 of 70 random defects, by 0.55 eV on average (19% of those formation energies) and up to 1.3. After two, a third round did so in 8 of 50 others, by 0.47 eV on average (23% of those formation energies) and up to 1.0. A state with fewer than two unpaired electrons had our DFT code's light search for lower electronic states, and its standard one lowered none of 180 such states. In 139 defects, VASP's r²SCAN levels on the same structures differed by 0.02 eV on average (0.8% of the first layer's HSE06 gap).", "notes": ["The defect may have further levels in its own layer's wider gap, since a charge whose orbital lies in the bands of 4H-SiC can't be kept on it here.", "At a level outside the gap of 4H-SiC, one of the two charges would in time give its carrier to those bands. It stays at the defect here, since this thin cell's gap is wider or its own atoms hold it."], "conventions": "Edges, levels and orbitals count from each functional's own valence edge of 4H-SiC, where that layer comes nearest to the defect. A formation energy has the Fermi level there, and exchanges atoms with Ge and Si. A solid element has its r²SCAN structure, a dense k-mesh, and no spin unless it's Cr, Mn, Fe, Co or Ni. Atoms keep their numbers in the clean stack. The near atoms' places count from the defect's centre, with z across the layers. Each is at its periodic image nearest that, so a bond may cross the cell's edge. An IAO charge is an atom's charge in our DFT code's intrinsic atomic orbitals. A distortion includes any shift of whole layers against each other, which so small a cell can exaggerate.", "the_site_in_the_clean_stack_in_HSE06": {"atoms": [{"atom": "Si202", "bonds_angstrom": ["O 1.610", "O 1.615", "O 1.617", "O 1.620"], "bond_angles_degrees": [106.9, 107.9, 108.9, 109.1, 110.0, 113.8], "iao_charge": 1.87}]}, "band_edges_eV": {"HSE06": {"4H-SiC": {"valence": 0.0, "conduction": 3.13}, "amorphous SiO₂": {"valence": -2.16, "conduction": 5.31}}, "HISS": {"4H-SiC": {"valence": 0.0, "conduction": 3.67}, "amorphous SiO₂": {"valence": -2.5, "conduction": 6.04}}, "TASK": {"4H-SiC": {"valence": 0.0, "conduction": 2.96}, "amorphous SiO₂": {"valence": -1.94, "conduction": 6.56}}, "r²SCAN": {"4H-SiC": {"valence": 0.0, "conduction": 2.6}, "amorphous SiO₂": {"valence": -1.74, "conduction": 4.62}}, "G₀W₀ from HSE06, in the bulk crystal, on HSE06's scale, with no like correction to the defect's levels": {"known_error": "G₀W₀'s edges aren't shown to be better than the hybrids'. It has no vertex terms or vibrations, its gap of Si is 1.41 eV, or 26% over the 1.12 measured at room temperature, and a start from r²SCAN made seven crystals' gaps 6 to 15% narrower.", "4H-SiC": {"valence": -0.68, "conduction": 3.01}}}, "lowest held charges as the Fermi level rises through the gap of 4H-SiC": {"HSE06": ["0"], "HISS": ["0"], "TASK": ["0"], "r²SCAN": ["0"]}, "charge_transition_levels": [{"charges": "0/−1", "eV": {"HSE06": 4.4, "HISS": 4.94, "TASK": 4.27, "r²SCAN": 3.77}, "against 4H-SiC": {"over the conduction edge": ["HSE06", "HISS", "TASK", "r²SCAN"]}, "in_HSE06": {"both_charges_can_be_the_lowest": false, "mass_weighted_distortion_angstrom_root_u": 5.1, "from the edges of 4H-SiC, eV": {"over_valence": 4.4, "under_conduction": -1.26}, "from the edges of amorphous SiO₂, eV": {"over_valence": 6.56, "under_conduction": 0.91}, "at the fixed atoms of charge −1": {"vertical_level_eV": 1.82, "relaxation_energy_eV": 2.57}, "eV in a cell of twice the area": 4.37}}, {"charges": "0/−2", "eV": {"HSE06": 3.62, "HISS": 4.05, "TASK": 3.37, "r²SCAN": 3.05}, "against 4H-SiC": {"over the conduction edge": ["HSE06", "HISS", "TASK", "r²SCAN"]}, "in_HSE06": {"both_charges_can_be_the_lowest": true, "mass_weighted_distortion_angstrom_root_u": 10.7, "note": "The two charges differ in their bonds, so the distortion and any relaxation energy include that rebonding, which may have a barrier.", "from the edges of 4H-SiC, eV": {"over_valence": 3.62, "under_conduction": -0.49}, "from the edges of amorphous SiO₂, eV": {"over_valence": 5.78, "under_conduction": 1.69}, "eV in a cell of twice the area": 3.6}}, {"charges": "−1/−2", "eV": {"HSE06": 2.85, "HISS": 3.15, "TASK": 2.47, "r²SCAN": 2.32}, "against 4H-SiC": {"in the gap": ["HSE06", "HISS", "TASK", "r²SCAN"]}, "in_HSE06": {"both_charges_can_be_the_lowest": false, "mass_weighted_distortion_angstrom_root_u": 9.1, "note": "The two charges differ in their bonds, so the distortion and any relaxation energy include that rebonding, which may have a barrier.", "from the edges of 4H-SiC, eV": {"over_valence": 2.85, "under_conduction": 0.29}, "from the edges of amorphous SiO₂, eV": {"over_valence": 5.01, "under_conduction": 2.47}, "eV in a cell of twice the area": 2.83}}], "U = E(q+1) + E(q−1) − 2E(q), in eV, by q": {"−1": {"HSE06": -1.55, "HISS": -1.79, "TASK": -1.8, "r²SCAN": -1.45}}, "charge_states": [{"charge": "0", "formation_energy_eV": {"HSE06": 3.76, "HISS": 3.93, "r²SCAN": 3.88}, "in_HSE06": {"net_spin_moment_mu_B": 0, "atoms": [{"atom": "Ge283", "bonds_angstrom": {"O221": 1.721, "O268": 1.724, "O265": 1.724, "O243": 1.729}, "bond_angles_degrees": [107.2, 107.6, 108.0, 108.3, 109.7, 115.7], "iao_charge": 1.75}], "new_bonds_angstrom": {"O221–Ge283": 1.72, "O243–Ge283": 1.73, "O265–Ge283": 1.72, "O268–Ge283": 1.72}, "largest_move_of_a_host_atom_angstrom": {"within 5 Å": 0.15, "beyond": 0.06}, "included_correction_for_periodic_images_eV": 0.0, "near_atoms_angstrom": {"Ge283": [0.0, 0.0, 0.0], "O221": [1.08, 0.32, -1.3], "O268": [-1.12, -1.2, -0.53], "O265": [-0.89, 1.36, 0.58], "O243": [0.88, -0.67, 1.33], "Si207": [-1.72, -1.73, -1.92], "Si208": [1.26, -2.09, 1.96], "Si217": [2.52, 0.63, -1.94], "Si192": [-1.89, 2.62, 0.46], "O229": [-1.33, -0.74, -3.14], "O239": [3.52, 0.95, -0.69], "O261": [-0.08, -2.92, 2.39], "O231": [2.11, -3.01, 0.94], "O282": [-1.36, 0.67, 3.53], "O227": [-2.35, 2.86, -1.06], "O251": [1.02, 1.55, 3.52], "O247": [-1.15, -3.23, -2.19]}}, "change of HSE06's formation energy in a cell of twice the area, eV": -0.01, "higher_forms_without_the_electronic_search": {"r²SCAN": [{"eV_higher": 0.05, "net_spin_moment_mu_B": 0, "new_bonds_angstrom": {"O221–Ge283": 1.72, "O243–Ge283": 1.73, "O265–Ge283": 1.73, "O268–Ge283": 1.73}}]}}, {"charge": "−1", "formation_energy_eV": {"HSE06": 8.16, "HISS": 8.87, "r²SCAN": 7.65}, "in_HSE06": {"net_spin_moment_mu_B": 1, "atoms": [{"atom": "Ge283", "bonds_angstrom": {"O268": 1.8, "O243": 1.818, "O221": 1.894, "O265": 1.921}, "bond_angles_degrees": [90.6, 91.8, 95.6, 102.0, 103.4, 154.2], "iao_charge": 1.24}], "new_bonds_angstrom": {"O221–Ge283": 1.89, "O243–Ge283": 1.82, "O265–Ge283": 1.92, "O268–Ge283": 1.8}, "largest_move_of_a_host_atom_angstrom": {"within 5 Å": 0.61, "beyond": 0.24}, "hirshfeld_spins": {"Ge283": 0.5, "O265": 0.17, "O221": 0.16}, "hyperfine_couplings_MHz": [{"atom": "Ge283", "isotope": "Ge-73", "isotropic": -828.3, "principal_values": [-855.6, -816.5, -812.8]}, {"atom": "O265", "isotope": "O-17", "isotropic": -157.2, "principal_values": [-213.2, -129.5, -128.8]}, {"atom": "O221", "isotope": "O-17", "isotropic": -131.6, "principal_values": [-186.4, -104.7, -103.7]}, {"atom": "O243", "isotope": "O-17", "isotropic": -99.4, "principal_values": [-111.4, -93.5, -93.3]}], "localised_orbitals": [{"eV": 2.85, "spin": "up", "filling": 1.0, "share_on_the_near_atoms": 0.95, "largest_shares": {"Ge283": 0.46, "O265": 0.18, "O221": 0.17}}], "included_correction_for_periodic_images_eV": 0.22, "near_atoms_angstrom": {"Ge283": [0.09, 0.25, -0.03], "O268": [-1.02, -1.09, -0.5], "O243": [0.84, -0.62, 1.37], "O221": [1.25, -0.19, -1.45], "O265": [-1.35, 1.24, 0.78], "Si207": [-1.63, -1.66, -1.83], "Si208": [1.23, -2.04, 1.93], "Si217": [2.56, 0.52, -1.97], "Si192": [-2.01, 2.65, 0.52], "O229": [-1.33, -0.73, -3.14], "O239": [3.5, 0.98, -0.69], "O231": [2.1, -3.0, 0.95], "O261": [-0.08, -2.93, 2.39], "O282": [-1.34, 0.64, 3.58], "O227": [-2.42, 2.96, -1.02], "O251": [1.0, 1.56, 3.53], "O247": [-1.13, -3.18, -2.14]}}, "change of HSE06's formation energy in a cell of twice the area, eV": -0.04, "higher_forms_without_the_electronic_search": {"HSE06": [{"eV_higher": 0.09, "net_spin_moment_mu_B": 1, "new_bonds_angstrom": {"Si198–O265": 1.67, "O221–Ge283": 1.77, "O243–Ge283": 1.76, "O268–Ge283": 1.76}, "broken_bonds_angstrom": {"C1–Si198": 3.05}}], "r²SCAN": [{"eV_higher": 0.05, "net_spin_moment_mu_B": 1, "new_bonds_angstrom": {"Si198–O265": 1.67, "O221–Ge283": 1.77, "O243–Ge283": 1.77, "O268–Ge283": 1.77}, "broken_bonds_angstrom": {"C1–Si198": 3.06}}]}}, {"charge": "−2", "formation_energy_eV": {"HSE06": 11.01, "HISS": 12.02, "r²SCAN": 9.97}, "in_HSE06": {"net_spin_moment_mu_B": 0, "atoms": [{"atom": "Ge283", "bonds_angstrom": {"O268": 1.872, "O221": 1.883, "O243": 1.891}, "bond_angles_degrees": [90.2, 92.0, 99.0], "iao_charge": 0.82}, {"atom": "C1", "bonds_angstrom": {"Si30": 1.785, "Si24": 1.786, "Si16": 1.792}, "bond_angles_degrees": [109.3, 112.0, 114.1], "iao_charge": -1.21, "iao_charge_in_the_clean_stack": -1.12}, {"atom": "Si198", "bonds_angstrom": {"O251": 1.602, "O265": 1.629, "O246": 1.635, "O282": 1.64}, "bond_angles_degrees": [100.1, 100.4, 104.3, 104.9, 117.5, 130.8], "iao_charge": 1.82, "iao_charge_in_the_clean_stack": 1.66}], "new_bonds_angstrom": {"Si198–O265": 1.63, "O221–Ge283": 1.88, "O243–Ge283": 1.89, "O268–Ge283": 1.87}, "broken_bonds_angstrom": {"C1–Si198": 3.06}, "largest_move_of_a_host_atom_angstrom": {"within 5 Å": 1.19, "beyond": 0.34}, "localised_orbitals": [{"eV": 2.4, "spin": "both", "filling": 1.0, "share_on_the_near_atoms": 0.96, "largest_shares": {"Ge283": 0.53, "O221": 0.14, "O268": 0.1}}], "included_correction_for_periodic_images_eV": 0.74, "near_atoms_angstrom": {"Ge283": [0.17, 0.12, -0.31], "O243": [0.88, -0.65, 1.26], "O268": [-0.89, -1.39, -0.58], "O221": [1.45, -0.47, -1.55], "O265": [-1.07, 1.85, 1.47], "Si208": [1.25, -2.03, 1.9], "Si207": [-1.63, -1.78, -1.91], "Si217": [2.64, 0.44, -2.01], "O229": [-1.36, -0.75, -3.15], "Si198": [-0.55, 1.81, 3.01], "O227": [-2.18, 2.73, -0.9], "Si192": [-2.0, 2.92, 0.7], "O239": [3.52, 0.95, -0.71], "O251": [1.02, 1.58, 3.26], "O282": [-1.25, 0.42, 3.52], "O261": [-0.04, -2.96, 2.38], "O231": [2.17, -2.98, 0.94], "O247": [-1.24, -3.3, -2.39], "O246": [-0.81, 3.37, 3.45], "C1": [-0.49, 2.19, 6.05], "Si30": [-0.91, 0.51, 6.48], "Si16": [1.16, 2.69, 6.54], "Si24": [-1.67, 3.36, 6.69]}}, "change of HSE06's formation energy in a cell of twice the area, eV": -0.05, "higher_forms_without_the_electronic_search": {"r²SCAN": [{"eV_higher": 1.51, "net_spin_moment_mu_B": 0, "new_bonds_angstrom": {"O221–Ge283": 2.01, "O243–Ge283": 1.92, "O268–Ge283": 1.88}}]}}], "to_add_to_HSE06's_formation_energies_eV": {"with Si from amorphous SiO₂ that is in equilibrium with the element O": -8.58}, "agreement_of_the_functionals": {"formation_energies_of_one_sign": "3 of 3"}, "run_times": ["r²SCAN relaxation in our DFT code (282 atoms): 48 s on 16 vCPUs (AMD EPYC).", "search of the defect's forms with the learned potential PET-MAD, 2 runs (282 atoms): 151 to 236 s each on 16 vCPUs (Intel Xeon).", "r²SCAN single point with a search for lower states in our DFT code (282 atoms): 100 s on 16 vCPUs (AMD EPYC).", "r²SCAN rough single points on the proposed forms in our DFT code, 2 runs (282 atoms): 37 to 105 s each on 16 vCPUs (AMD EPYC 9755, Intel Xeon 6975P-C).", "r²SCAN relaxation in our DFT code, 17 runs (282 atoms): 11 to 26 s each on one H100.", "relaxations with a learned potential, and not DFT, 6 runs (282 atoms): 8 to 13 s each on one shared H100.", "r²SCAN single point with a search for lower states in our DFT code, 4 runs (282 atoms): 12 to 14 s each on one H100.", "HSE06 relaxation in our DFT code (282 atoms): 221 s on 16 vCPUs (AMD EPYC).", "HSE06 single point with a search for lower states in our DFT code (282 atoms): 29 s on one H200.", "HSE06 relaxation in our DFT code, 7 runs (282 to 564 atoms): 16 to 60 s each on one H100.", "HSE06 single point with a search for lower states in our DFT code, 6 runs (282 atoms): 31 to 92 s each on one H100.", "HISS single point with a search for lower states in our DFT code, 3 runs (282 atoms): 46 to 53 s each on one H100.", "HISS single point with a search for lower states in our DFT code (282 atoms): 53 s on one H200.", "TASK single point with a search for lower states in our DFT code, 3 runs (282 atoms): 11 to 14 s each on one H100.", "TASK single point with a search for lower states in our DFT code (282 atoms): 84 s on 16 vCPUs (AMD EPYC).", "HSE06 relaxation in our DFT code (564 atoms): 32 s on one H200."]}